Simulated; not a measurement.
{"property": "how strain changes a point defect's energies", "host": "bcc Ta", "formula": "Ta", "defect": "Hf on a site of Ta", "symbol": "Hf_Ta", "method": "Plane-wave PAW DFT, in a supercell of 128 sites with 6×6×6 k-points, Methfessel–Paxton smearing of 0.2 eV and the defect's own symmetry, at 0 K and without vibrations, dispersion or spin–orbit coupling. It started on that site and was rattled and relaxed, and no other site was searched. PBEsol relaxed the atoms to 0.005 eV/Å without strain, and to 0.01 at each strain of the series. r²SCAN and RPBE each moved the atoms again, without strain. Each method has its own lattice and elastic constants, and its cutoff's middle is 390 eV in PBEsol, 450 eV in r²SCAN and 390 eV in RPBE. Each relaxed cell was searched for lower electronic states of that symmetry. A strained one starts from the unstrained structure and magnetic order, so another form may come lower under strain. Dipoles come from the stress less the perfect supercell's, averaged over the defect's own symmetry.", "known_error": "On about 4×4×4 k-points the main method (PBEsol, or RPBE in Fe, Co and Ni) missed 63 measured volumes of solutes and vacancies in elemental metals by just over 25% of their mean size on average, with every clear sign right, which narrowly fails a mark that was set beforehand. It was worst in iron and for both vacancies that were checked, whose contractions came out about twice the measured ones. No compound was checked. The series' departures from straight lines depend on the k-mesh, and are unsure.", "definitions": "Strain and stress are positive in tension. The conventional cell's a lies along x and its b in the plane of x and y, and tensors are listed as xx, yy, zz, yz, xz and xy. The elastic dipole is minus the formation energy's slope in the strain, with the atoms' chemical potentials fixed. The relaxation volume is that energy's slope in the pressure, where 1 Å³ is 6.24 meV/GPa. It's the crystal's change of volume at a fixed number of sites. An atom's listed neighbours are only its nearest, and may leave out bonds that are over about a tenth longer. Under biaxial strain the crystal is a film on the named plane with a free face, and under uniaxial stress a bar along the named direction with free sides, both by linear elasticity.", "notes": [], "host_crystal": {"space_group": "Im-3m", "a_b_c_Å": {"PBEsol": [3.281, 3.281, 3.281], "r²SCAN": [3.304, 3.304, 3.304], "RPBE": [3.339, 3.339, 3.339]}, "volume_per_atom_Å3": {"PBEsol": 17.65, "r²SCAN": 18.04, "RPBE": 18.61}, "bulk_modulus_GPa": {"PBEsol": 206, "r²SCAN": 201, "RPBE": 186}, "elastic_constants_in_PBEsol_GPa": {"C11": 286, "C12": 166, "C44": 77}}, "structure_in_PBEsol": {"point_group_within_0.04_Å": "m-3m", "in_words": "One Hf has 8 Ta at 2.89 Å, and lies on a site of Ta, which in the perfect crystal has 8 neighbours at a mean 2.84 Å.", "nearest_atoms_Å": ["Hf 0.00 0.00 0.00", "Ta 1.67 1.67 -1.67", "Ta -1.67 -1.67 1.67", "Ta -1.67 -1.67 -1.67", "Ta -1.67 1.67 -1.67", "Ta 1.67 1.67 1.67", "Ta 1.67 -1.67 -1.67", "Ta 1.67 -1.67 1.67", "Ta -1.67 1.67 1.67"]}, "Bader_charges_and_volumes_in_PBEsol": "Hf +0.72 e and 15.6 Å³", "elastic_dipole_eV": {"PBEsol": [4.0, 4.0, 4.0, 0.0, 0.0, 0.0], "r²SCAN": [4.3, 4.3, 4.3, 0.0, 0.0, 0.0], "RPBE": [4.3, 4.3, 4.3, 0.0, 0.0, 0.0]}, "relaxation_volume_Å3": {"PBEsol": 3.1, "r²SCAN": 3.4, "RPBE": 3.7}, "slopes_of_the_formation_energy": {"meV_per_%_of_biaxial_strain": {"(1 1 0)": {"PBEsol": -38, "r²SCAN": -42, "RPBE": -42}}, "meV_per_%_of_strain_under_uniaxial_stress": {"[1 0 0]": {"PBEsol": -11, "r²SCAN": -11, "RPBE": -10}}}, "agreement_of_the_methods": "Each of the defect's volumes and slopes has 3 methods. Of the 3 that aren't close to zero, they agree on every sign, and their range is a median 9% of the largest size.", "series_in_PBEsol": {"hydrostatic_pressure": {"volume_change_%": [-1.5, 0.0, 1.5], "pressure_GPa": [3.18, 0.0, -3.0], "defect": {"change_in_formation_energy_meV": [59, 0, -60], "mean_distance_from_Hf_to_its_8_nearest_Ta_Å": [2.877, 2.893, 2.91]}}, "biaxial_strain_on_(1 1 0)": {"strain_%": [-2.0, -1.0, 0.0, 1.0, 2.0], "stress_GPa": [-6.45, -3.11, 0.0, 2.81, 5.25], "volume_change_per_unit_strain": 0.96, "defect": {"change_in_formation_energy_meV": [73, 38, 0, -39, -79], "mean_distance_from_Hf_to_its_8_nearest_Ta_Å": [2.871, 2.882, 2.893, 2.905, 2.916]}}, "uniaxial_stress_along_[1 0 0]": {"strain_%": [-1.0, 0.0, 1.0], "stress_GPa": [-1.66, 0.0, 1.61], "volume_change_per_unit_strain": 0.26, "defect": {"change_in_formation_energy_meV": [10, 0, -11], "mean_distance_from_Hf_to_its_8_nearest_Ta_Å": [2.89, 2.893, 2.896]}}}, "run_times": ["PBEsol relaxation, in the DFT code (128 atoms): 235 s on 32 vCPUs (Intel Xeon).", "PBEsol relaxation and search for lower states of the perfect supercell, in the DFT code (128 atoms): 123 s on 32 vCPUs (AMD EPYC).", "PBEsol relaxation and search for lower states, in the DFT code (128 atoms): 1,370 s on 32 vCPUs (AMD EPYC).", "PBEsol relaxations and searches for lower states under strain of the perfect supercell, in the DFT code, 3 runs (128 atoms): 315 to 1,614 s each on 32 vCPUs (AMD EPYC).", "PBEsol relaxations and searches for lower states under strain, in the DFT code, 3 runs (128 atoms): 2,649 to 5,569 s each on 32 vCPUs (AMD EPYC, Intel Xeon).", "PBEsol relaxations and searches for lower states under strain, in the DFT code, in which at least one calculation stopped for want of memory (128 atoms): 870 s on 32 vCPUs (Intel Xeon).", "r²SCAN relaxation and search for lower states of the perfect supercell, in the DFT code (128 atoms): 304 s on 32 vCPUs (AMD EPYC).", "r²SCAN relaxation and search for lower states, in the DFT code (128 atoms): 1,911 s on 32 vCPUs (AMD EPYC 9755).", "RPBE relaxation and search for lower states of the perfect supercell, in the DFT code (128 atoms): 116 s on 32 vCPUs (AMD EPYC).", "RPBE relaxation and search for lower states, in the DFT code (128 atoms): 1,103 s on 32 vCPUs (AMD EPYC 9755)."]}